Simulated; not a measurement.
{"formula": "CuNiP2O7", "space_group": "C2", "property": "altermagnetism and spin splitting", "method": {"name": "r²SCAN+U (U = 3 eV on Cu and 2.4 eV on Ni)", "program": "dft", "known_error": "Its classing of a given order agreed with a second analysis for all 137 antiferromagnets in our tests, so it is as sure as the calculated order and structure."}, "notes": ["The remaining notes are on the crystal's structure and ground state.", "In our tests on ten oxides and oxychlorides of divalent Cu, the gap in r²SCAN with a U missed measured ones by 0.4 eV on average, and was from 1.0 too narrow to 0.4 too wide.", "r²SCAN+U can choose the wrong magnetic order, or give one to a crystal that really has none.", "Where Cu is beyond divalent, the gap and the moments can be false: r²SCAN with a U gave both to LaCuO₃, whose films are paramagnetic metals (Wang et al., arXiv:2504.07369, 2025)."], "caution": "The crystal's structure or ground state is in some doubt; see the notes after the results.", "structure": {"cell": {"a": 6.576, "b": 8.204, "c": 4.506, "beta": 105.92}, "sites": [["Cu", "2a", 0, 0, 0], ["Ni", "2a", 0, 0.3745, 0], ["P", "4c", 0.2091, 0.6987, 0.4075], ["O", "2b", 0, 0.7406, 0.5], ["O", "4c", 0.1207, 0.1874, 0.2823], ["O", "4c", 0.1956, 0.5411, 0.2362], ["O", "4c", 0.2318, 0.8477, 0.212]], "relaxed_in": "r²SCAN+U (U = 3 eV on Cu and 2.4 eV on Ni)", "starting_structure": "a calculated one from the Open Quantum Materials Database"}, "values": {"is_altermagnet": false, "largest_spin_moment_within_a_sphere_μB": 1.72}, "ground_state": {"method": "r²SCAN+U", "program": "dft", "energy_above_hull_meV_per_atom": 18, "magnetic_order": "antiferromagnetic"}, "notes_on_the_results": {"notes": ["In the calculated order, spins are opposed in all of the Cu–Ni pairs at 3.07 Å and in all at 3.45 Å. The real crystal's pattern can be another.", "It isn't an altermagnet, since a translation takes one spin's atoms to the other's, which makes the two spins' bands the same at every k-point. None of the orders that were searched is one.", "The remaining notes are on the crystal's structure and ground state.", "The crystal lies 18 meV per atom above another structure of this formula, one built by analogy with a form of CuZnP₂O₇, in space group P-1."]}}